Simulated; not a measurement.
{"formula": "BaNdGaO4", "space_group": "P2_12_12_1", "property": "infrared spectrum", "method": {"name": "r²SCAN, from the harmonic vibrations at Γ and the Born charges", "program": "our DFT code", "known_error": "In our tests of r²SCAN on 200 measured infrared and Raman lines of 41 crystals, half of the frequencies were within 1.6% and nine in ten within 7%, soft ones worst, but no intensity was compared with a measurement; none of those tests used our PAW files with 4f in the core."}, "notes": ["By symmetry, the optical modes are 21A, seen in Raman spectra alone; and 20B1 + 20B2 + 20B3, seen in both Raman and infrared spectra.", "Only a few kinds of bond are examined in naming a mode's motion, so it may also stretch others.", "The lines are at their harmonic, transverse frequencies. Stability away from Γ wasn't calculated. Intensities are areas, averaged over directions and for a mole of the formula as it's written. A relative one has the largest as 100, and is null where symmetry forbids the line. Brackets give the direction of the field that is absorbed. Only the main shares of the kinetic energy are given.", "The remaining notes are on the crystal's structure and ground state.", "Nd is calculated as trivalent, with its 4f electrons held in the core, so their moment and levels are left out. Its PAW file is pslibrary's, regenerated with an added f projector that was set by agreement with VASP.", "The gap in r²SCAN is usually too narrow, but the 4f levels that are left out, above all Pr's and Tb's, can really lie inside a wide gap, and make the real one narrower still."], "caution": "Some of these results are doubtful; see the notes after them.", "values": {"infrared_active_lines": 60, "strongest_line_cm-1": 305, "its_intensity_km_per_mol": 435, "total_intensity_km_per_mol": 5114, "highest_polar_longitudinal_frequency_cm-1": 709, "lines": [{"frequency_cm-1": 65, "symmetry": "A", "relative_intensity": null, "raman_active": true, "kinetic_energy": "Ba 77%"}, {"frequency_cm-1": 73, "symmetry": "B1 (∥ c)", "relative_intensity": 0, "raman_active": true, "kinetic_energy": "Ba 82%"}, {"frequency_cm-1": 74, "symmetry": "B3 (∥ a)", "relative_intensity": 1, "raman_active": true, "kinetic_energy": "Ba 79%"}, {"frequency_cm-1": 77, "symmetry": "B1 (∥ c)", "relative_intensity": 0, "raman_active": true, "kinetic_energy": "Ba 47%, Nd 32%"}, {"frequency_cm-1": 81, "symmetry": "A", "relative_intensity": null, "raman_active": true, "kinetic_energy": "Ba 61%, Nd 24%"}, {"frequency_cm-1": 85, "symmetry": "B2 (∥ b)", "relative_intensity": 2, "raman_active": true, "kinetic_energy": "Ba 80%"}, {"frequency_cm-1": 89, "symmetry": "B2 (∥ b)", "relative_intensity": 5, "raman_active": true, "kinetic_energy": "Ba 59%, Nd 27%"}, {"frequency_cm-1": 90, "symmetry": "A", "relative_intensity": null, "raman_active": true, "kinetic_energy": "Ba 63%, Nd 29%"}, {"frequency_cm-1": 92, "symmetry": "B3 (∥ a)", "relative_intensity": 1, "raman_active": true, "kinetic_energy": "Ba 82%"}, {"frequency_cm-1": 100, "symmetry": "B1 (∥ c)", "relative_intensity": 0, "raman_active": true, "kinetic_energy": "Ba 34%, Ga 28%, Nd 23%"}, {"frequency_cm-1": 106, "symmetry": "A", "relative_intensity": null, "raman_active": true, "kinetic_energy": "Ba 57%, Nd 38%"}, {"frequency_cm-1": 108, "symmetry": "B3 (∥ a)", "relative_intensity": 27, "raman_active": true, "kinetic_energy": "Ba 62%, O 16%"}, {"frequency_cm-1": 114, "symmetry": "A", "relative_intensity": null, "raman_active": true, "kinetic_energy": "Nd 60%, Ga 24%"}, {"frequency_cm-1": 115, "symmetry": "B2 (∥ b)", "relative_intensity": 0, "raman_active": true, "kinetic_energy": "Ba 53%, Nd 31%"}, {"frequency_cm-1": 119, "symmetry": "A", "relative_intensity": null, "raman_active": true, "kinetic_energy": "Nd 81%"}, {"frequency_cm-1": 121, "symmetry": "B2 (∥ b)", "relative_intensity": 0, "raman_active": true, "kinetic_energy": "Nd 42%, O 31%, Ba 21%"}, {"frequency_cm-1": 122, "symmetry": "B1 (∥ c)", "relative_intensity": 20, "raman_active": true, "kinetic_energy": "Ba 66%, Nd 16%"}, {"frequency_cm-1": 127, "symmetry": "B2 (∥ b)", "relative_intensity": 0, "raman_active": true, "kinetic_energy": "O 47%, Nd 42%"}, {"frequency_cm-1": 130, "symmetry": "B3 (∥ a)", "relative_intensity": 4, "raman_active": true, "kinetic_energy": "Nd 67%, Ga 18%"}, {"frequency_cm-1": 137, "symmetry": "B2 (∥ b)", "relative_intensity": 2, "raman_active": true, "kinetic_energy": "Nd 91%"}, {"frequency_cm-1": 140, "symmetry": "A", "relative_intensity": null, "raman_active": true, "kinetic_energy": "O 67%, Ga 16%"}, {"frequency_cm-1": 154, "symmetry": "B1 (∥ c)", "relative_intensity": 0, "raman_active": true, "kinetic_energy": "Nd 44%, Ga 27%, O 19%"}, {"frequency_cm-1": 157, "symmetry": "B2 (∥ b)", "relative_intensity": 31, "raman_active": true, "kinetic_energy": "O 50%, Ga 29%", "motion": "shifts GaO₄ groups"}, {"frequency_cm-1": 159, "symmetry": "A", "relative_intensity": null, "raman_active": true, "kinetic_energy": "O 62%, Ga 27%", "motion": "shifts GaO₄ groups"}, {"frequency_cm-1": 162, "symmetry": "B3 (∥ a)", "relative_intensity": 4, "raman_active": true, "kinetic_energy": "O 83%", "motion": "turns GaO₄ groups"}, {"frequency_cm-1": 164, "symmetry": "B3 (∥ a)", "relative_intensity": 0, "raman_active": true, "kinetic_energy": "Nd 67%, O 20%"}, {"frequency_cm-1": 168, "symmetry": "B2 (∥ b)", "relative_intensity": 67, "raman_active": true, "kinetic_energy": "Ga 42%, O 30%, Ba 21%", "motion": "shifts GaO₄ groups"}, {"frequency_cm-1": 176, "symmetry": "B1 (∥ c)", "relative_intensity": 18, "raman_active": true, "kinetic_energy": "O 55%, Nd 27%", "motion": "stretches Nd–O"}, {"frequency_cm-1": 184, "symmetry": "A", "relative_intensity": null, "raman_active": true, "kinetic_energy": "O 51%, Ga 35%"}, {"frequency_cm-1": 187, "symmetry": "B3 (∥ a)", "relative_intensity": 8, "raman_active": true, "kinetic_energy": "O 77%", "motion": "turns GaO₄ groups"}, {"frequency_cm-1": 187, "symmetry": "B1 (∥ c)", "relative_intensity": 29, "raman_active": true, "kinetic_energy": "O 45%, Nd 30%, Ga 22%"}, {"frequency_cm-1": 188, "symmetry": "B3 (∥ a)", "relative_intensity": 10, "raman_active": true, "kinetic_energy": "Ga 48%, O 43%"}, {"frequency_cm-1": 196, "symmetry": "A", "relative_intensity": null, "raman_active": true, "kinetic_energy": "O 67%, Nd 17%"}, {"frequency_cm-1": 201, "symmetry": "B1 (∥ c)", "relative_intensity": 25, "raman_active": true, "kinetic_energy": "O 52%, Nd 31%"}, {"frequency_cm-1": 202, "symmetry": "B2 (∥ b)", "relative_intensity": 2, "raman_active": true, "kinetic_energy": "Ga 67%, O 25%", "motion": "shifts GaO₄ groups"}, {"frequency_cm-1": 203, "symmetry": "A", "relative_intensity": null, "raman_active": true, "kinetic_energy": "O 41%, Ga 35%, Ba 20%"}, {"frequency_cm-1": 209, "symmetry": "B3 (∥ a)", "relative_intensity": 58, "raman_active": true, "kinetic_energy": "Nd 40%, Ga 30%, O 26%"}, {"frequency_cm-1": 210, "symmetry": "B1 (∥ c)", "relative_intensity": 30, "raman_active": true, "kinetic_energy": "O 63%, Nd 22%", "motion": "stretches Nd–O"}, {"frequency_cm-1": 220, "symmetry": "B3 (∥ a)", "relative_intensity": 4, "raman_active": true, "kinetic_energy": "Ga 36%, O 30%, Nd 29%", "motion": "shifts GaO₄ groups"}, {"frequency_cm-1": 222, "symmetry": "B1 (∥ c)", "relative_intensity": 11, "raman_active": true, "kinetic_energy": "O 63%, Nd 22%"}, {"frequency_cm-1": 230, "symmetry": "B3 (∥ a)", "relative_intensity": 4, "raman_active": true, "kinetic_energy": "O 81%", "motion": "turns GaO₄ groups"}, {"frequency_cm-1": 247, "symmetry": "B2 (∥ b)", "relative_intensity": 2, "raman_active": true, "kinetic_energy": "O 83%", "motion": "turns GaO₄ groups"}, {"frequency_cm-1": 248, "symmetry": "B1 (∥ c)", "relative_intensity": 0, "raman_active": true, "kinetic_energy": "O 80%, Ga 16%", "motion": "turns GaO₄ groups"}, {"frequency_cm-1": 248, "symmetry": "A", "relative_intensity": null, "raman_active": true, "kinetic_energy": "O 73%, Ga 24%"}, {"frequency_cm-1": 260, "symmetry": "A", "relative_intensity": null, "raman_active": true, "kinetic_energy": "O 88%", "motion": "turns GaO₄ groups"}, {"frequency_cm-1": 264, "symmetry": "B2 (∥ b)", "relative_intensity": 24, "raman_active": true, "kinetic_energy": "O 79%, Ga 18%", "motion": "turns GaO₄ groups"}, {"frequency_cm-1": 264, "symmetry": "B3 (∥ a)", "relative_intensity": 9, "raman_active": true, "kinetic_energy": "O 86%", "motion": "bends GaO₄ groups"}, {"frequency_cm-1": 277, "symmetry": "B2 (∥ b)", "relative_intensity": 48, "raman_active": true, "kinetic_energy": "O 74%, Ga 24%", "motion": "bends GaO₄ groups"}, {"frequency_cm-1": 284, "symmetry": "A", "relative_intensity": null, "raman_active": true, "kinetic_energy": "O 85%", "motion": "bends GaO₄ groups"}, {"frequency_cm-1": 285, "symmetry": "B1 (∥ c)", "relative_intensity": 4, "raman_active": true, "kinetic_energy": "O 79%", "motion": "bends GaO₄ groups"}, {"frequency_cm-1": 305, "symmetry": "B3 (∥ a)", "relative_intensity": 100, "raman_active": true, "kinetic_energy": "O 63%, Ga 36%", "motion": "bends GaO₄ groups"}, {"frequency_cm-1": 306, "symmetry": "B1 (∥ c)", "relative_intensity": 59, "raman_active": true, "kinetic_energy": "O 69%, Ga 30%", "motion": "bends GaO₄ groups"}, {"frequency_cm-1": 307, "symmetry": "B2 (∥ b)", "relative_intensity": 61, "raman_active": true, "kinetic_energy": "O 89%", "motion": "bends GaO₄ groups"}, {"frequency_cm-1": 326, "symmetry": "B2 (∥ b)", "relative_intensity": 31, "raman_active": true, "kinetic_energy": "O 89%", "motion": "bends GaO₄ groups"}, {"frequency_cm-1": 329, "symmetry": "B1 (∥ c)", "relative_intensity": 56, "raman_active": true, "kinetic_energy": "O 71%, Ga 27%", "motion": "bends GaO₄ groups"}, {"frequency_cm-1": 330, "symmetry": "A", "relative_intensity": null, "raman_active": true, "kinetic_energy": "O 95%", "motion": "bends GaO₄ groups"}, {"frequency_cm-1": 344, "symmetry": "A", "relative_intensity": null, "raman_active": true, "kinetic_energy": "O 82%, Ga 17%", "motion": "bends GaO₄ groups"}, {"frequency_cm-1": 353, "symmetry": "B3 (∥ a)", "relative_intensity": 19, "raman_active": true, "kinetic_energy": "O 90%", "motion": "bends GaO₄ groups"}, {"frequency_cm-1": 372, "symmetry": "A", "relative_intensity": null, "raman_active": true, "kinetic_energy": "O 80%, Ga 16%", "motion": "bends GaO₄ groups"}, {"frequency_cm-1": 376, "symmetry": "B1 (∥ c)", "relative_intensity": 1, "raman_active": true, "kinetic_energy": "O 91%", "motion": "bends GaO₄ groups"}, {"frequency_cm-1": 387, "symmetry": "B3 (∥ a)", "relative_intensity": 3, "raman_active": true, "kinetic_energy": "O 87%", "motion": "bends GaO₄ groups"}, {"frequency_cm-1": 399, "symmetry": "B3 (∥ a)", "relative_intensity": 6, "raman_active": true, "kinetic_energy": "O 93%", "motion": "bends GaO₄ groups"}, {"frequency_cm-1": 409, "symmetry": "B2 (∥ b)", "relative_intensity": 3, "raman_active": true, "kinetic_energy": "O 90%", "motion": "bends GaO₄ groups"}, {"frequency_cm-1": 431, "symmetry": "B2 (∥ b)", "relative_intensity": 3, "raman_active": true, "kinetic_energy": "O 97%", "motion": "bends GaO₄ groups"}, {"frequency_cm-1": 433, "symmetry": "B1 (∥ c)", "relative_intensity": 36, "raman_active": true, "kinetic_energy": "O 91%", "motion": "bends GaO₄ groups"}, {"frequency_cm-1": 550, "symmetry": "A", "relative_intensity": null, "raman_active": true, "kinetic_energy": "O 90%", "motion": "stretches Ga–O antisymmetrically"}, {"frequency_cm-1": 553, "symmetry": "B3 (∥ a)", "relative_intensity": 51, "raman_active": true, "kinetic_energy": "O 90%", "motion": "stretches Ga–O antisymmetrically"}, {"frequency_cm-1": 558, "symmetry": "B1 (∥ c)", "relative_intensity": 14, "raman_active": true, "kinetic_energy": "O 92%", "motion": "stretches Ga–O antisymmetrically"}, {"frequency_cm-1": 566, "symmetry": "B2 (∥ b)", "relative_intensity": 62, "raman_active": true, "kinetic_energy": "O 94%", "motion": "stretches Ga–O antisymmetrically"}, {"frequency_cm-1": 586, "symmetry": "A", "relative_intensity": null, "raman_active": true, "kinetic_energy": "O 87%", "motion": "stretches Ga–O antisymmetrically"}, {"frequency_cm-1": 607, "symmetry": "B2 (∥ b)", "relative_intensity": 33, "raman_active": true, "kinetic_energy": "O 85%, Ga 15%", "motion": "stretches Ga–O antisymmetrically"}, {"frequency_cm-1": 608, "symmetry": "B3 (∥ a)", "relative_intensity": 33, "raman_active": true, "kinetic_energy": "O 88%", "motion": "stretches Ga–O antisymmetrically"}, {"frequency_cm-1": 616, "symmetry": "B1 (∥ c)", "relative_intensity": 4, "raman_active": true, "kinetic_energy": "O 86%", "motion": "stretches Ga–O antisymmetrically"}, {"frequency_cm-1": 622, "symmetry": "A", "relative_intensity": null, "raman_active": true, "kinetic_energy": "O 85%, Ga 15%", "motion": "stretches Ga–O antisymmetrically"}, {"frequency_cm-1": 631, "symmetry": "B3 (∥ a)", "relative_intensity": 48, "raman_active": true, "kinetic_energy": "O 85%, Ga 15%", "motion": "stretches Ga–O antisymmetrically"}, {"frequency_cm-1": 631, "symmetry": "B1 (∥ c)", "relative_intensity": 90, "raman_active": true, "kinetic_energy": "O 89%", "motion": "stretches Ga–O antisymmetrically"}, {"frequency_cm-1": 671, "symmetry": "B2 (∥ b)", "relative_intensity": 0, "raman_active": true, "kinetic_energy": "O 92%", "motion": "stretches Ga–O"}, {"frequency_cm-1": 695, "symmetry": "A", "relative_intensity": null, "raman_active": true, "kinetic_energy": "O 99%", "motion": "stretches Ga–O"}, {"frequency_cm-1": 695, "symmetry": "B1 (∥ c)", "relative_intensity": 2, "raman_active": true, "kinetic_energy": "O 99%", "motion": "stretches Ga–O symmetrically"}, {"frequency_cm-1": 700, "symmetry": "B2 (∥ b)", "relative_intensity": 2, "raman_active": true, "kinetic_energy": "O 93%", "motion": "stretches Ga–O"}, {"frequency_cm-1": 706, "symmetry": "B3 (∥ a)", "relative_intensity": 2, "raman_active": true, "kinetic_energy": "O 96%", "motion": "stretches Ga–O"}]}, "structure": {"cell": {"a": 5.861, "b": 7.113, "c": 9.942}, "sites": [["Ba", "4a", 0.0058, 0.0797, 0.4211], ["Nd", "4a", 0.0136, 0.2476, 0.7996], ["Ga", "4a", 0.0134, 0.5347, 0.4172], ["O", "4a", 0.0009, 0.9017, 0.9227], ["O", "4a", 0.1648, 0.7504, 0.4707], ["O", "4a", 0.2436, 0.4469, 0.3036], ["O", "4a", 0.2445, 0.9859, 0.183]], "relaxed_in": "r²SCAN", "starting_structure": "a measured one from the Crystallography Open Database"}, "ground_state": {"method": "r²SCAN", "program": "our DFT code", "energy_above_hull_meV_per_atom": 0, "magnetic_order_without_4f_moments": "none"}, "notes_on_the_results": {"notes": ["The second strongest line, at 631 cm⁻¹, is 90% as strong as the strongest, so a small error could make them change places.", "The Born charges, as means over directions and each element's atoms, are 2.72 for Ba, 4.02 for Nd, 2.79 for Ga and −2.38 for O. A line's dipole needn't follow from the mean Born charges, since their principal values run from −3.19 to −1.81 for O."]}, "run_times": {"this_property": ["Our DFT code, r²SCAN DFPT Γ-point phonons, permittivity and Born charges with their ground state (28 atoms, 24 k-points, 96-point k-mesh for the field's response in a reduced basis): 17 min on 16 vCPUs (AMD EPYC)."]}}